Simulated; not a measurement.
{"formula": "Pt5AuZn6", "space_group": "Cmmm", "property": "electric field gradients and quadrupole couplings", "method": {"name": "r²SCAN", "program": "dft", "known_error": "These runs use's own PAW data, which differ from the ground state's."}, "notes": ["The gradients are for atoms at rest. Vzz is the tensor's principal value of largest size. A coupling is the size of eQVzz/h, for the isotope's tabulated quadrupole moment Q (Stone, IAEA, INDC(NDS)-0833, 2021). A site's number counts its element's sites in the structure's order.", "Spin–orbit coupling is left out, which can move the gradients at and beside Pt and Au. In our tests it moved some heavy elements' by next to nothing, and Bi's in Bi₂Se₃ by over half."], "values": {"sites": {"Pt1": {"Vzz_1e21_V_per_m2": 20.7, "asymmetry": 0.06}, "Pt2": {"Vzz_1e21_V_per_m2": 19.4, "asymmetry": 0.04}, "Pt3": {"Vzz_1e21_V_per_m2": 14.6, "asymmetry": 0.04}, "Au": {"Vzz_1e21_V_per_m2": 22.0, "asymmetry": 0.09, "Vzz_axis": "along c", "isotope": "197Au", "quadrupole_coupling_size_MHz": 292, "highest_NQR_line_MHz": 146}, "Zn1": {"Vzz_1e21_V_per_m2": -2.38, "asymmetry": 0.69, "isotope": "67Zn", "quadrupole_coupling_size_MHz": 7.02, "highest_NQR_line_MHz": 1.95}, "Zn2": {"Vzz_1e21_V_per_m2": -2.5, "asymmetry": 0.37, "isotope": "67Zn", "quadrupole_coupling_size_MHz": 7.38, "highest_NQR_line_MHz": 2.16}}}, "structure": {"cell": {"a": 4.02, "b": 12.056, "c": 7.118}, "sites": [["Pt", "2a", 0, 0, 0], ["Pt", "4i", 0, 0.334, 0], ["Pt", "4j", 0, 0.3338, 0.5], ["Au", "2d", 0, 0, 0.5], ["Zn", "4l", 0, 0.5, 0.2432], ["Zn", "8n", 0, 0.1695, 0.246]], "relaxed_in": "r²SCAN", "starting_structure": "a calculated one from the Alexandria database"}, "ground_state": {"method": "r²SCAN", "program": "dft", "energy_above_hull_meV_per_atom": 1, "magnetic_order": "none"}, "notes_on_the_results": {"notes": ["By Löwdin's projections in the DFT code, Au's d orbitals hold 9.73 electrons, and dxy + dx²−y² − (dxz + dyz)/2 − dz² is −0.04, with z along the axis of Vzz. These counts move charge from anions to cations, so they compare only between sites with like neighbours, and to about 0.03 electron. A positive imbalance makes Vzz more positive, but uneven p orbitals, which aren't counted, often outweigh it.", "The gradient at Pt1, Pt2 and Pt3 is what is left of large parts that cancel.", "The gradient at Au is less sure than the known error says. Those of linear gold(I) were 11 to 38% too small, and those of square-planar gold(III) up to 1.9 mm/s off, most of all where the measured one is near zero.", "At Pt1, Pt2, Pt3, Zn1 and Zn2, a coarser mesh of k-points may change the gradient by up to a quarter, or by 0.04 × 10²¹ V/m² where it is small.", "We haven't compared a gradient at Pt1, Pt2 and Pt3 with measurement, so the known error doesn't cover it."]}, "run_times": {"this_property": ["r²SCAN single point with electric field gradients (12 atoms, 1,120 k-points): 84 s on 4 vCPUs (Intel Xeon).", "r²SCAN single point with electric field gradients on a coarser k-mesh as a check (12 atoms, 480 k-points): 19 s on 4 vCPUs (Intel Xeon).", "r²SCAN single point (12 atoms, 480 k-points): 59 s on 4 vCPUs (AMD EPYC).", "Together these used 11 vCPU-minutes."]}}